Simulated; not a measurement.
{"material": "amorphous Zr₀.₆Al₀.₄O₁.₈ on Ge", "family": "amorphous insulators on silicon, germanium and other cubic channels", "design": {"channel": "Ge", "host": "Zr", "guest": "Al", "share": 0.4, "nitrogen": 0}, "what": "one periodic stack of amorphous Zr₀.₆Al₀.₄O₁.₈ and Ge(001), with two interfaces", "formula": "Al18Zr27Ge88O97", "method": "A stack is periodic, with two abrupt interfaces on Ge(001), and has no native oxide, interlayer, hydrogen or fixed charge. The insulator has just enough extra anions to take the electrons of the faces' cut bonds. The insulator was melted and quenched between the faces by the learned potential PET-MAD, with every mass set to 25 u, under restraints that keep the channel whole, its back bonds free of anions, the anions apart and the film unpolarised. Then r²SCAN relaxed it for up to about eight steps at one k-point, with the channel's inner planes held, and lined up the two sides by the potentials at their atoms. The insulator's edges are medians over 6 cells of the glass alone, which PET-MAD quenched and r²SCAN relaxed. They are from PBE0 with 1/ε∞ of exact exchange, in one snapshot of PET-MAD's zero-point and 300 K vibrations. The channel's edges are HSE06's at r²SCAN's lattice, with the valence edge raised as spin–orbit coupling raises r²SCAN's. The code is our DFT code, but for the channel's lattice and spin–orbit shift and the glass's ε∞, which are VASP's.", "check_against_measurements": {"summary": "This method failed its check, against internal photoemission from one group on 12 channels and photoemission from seven groups on silicon. Between channels, a change in the insulator's conduction edge over the channel's valence edge was 0.68 eV off (root mean square), where 0.5 was allowed and predicting no change gives 0.70. A change of insulator was 0.69 eV off for electrons, against 0.64, and 0.87 for holes, against 0.92. Without silica, both were about twice as far off as predicting no change. Against internal photoemission, the conduction edges of insulators other than silica lay 0.5 eV too low on silicon, on average, and 0.5 eV too high on germanium. Barriers for holes were 0.7 eV too high on average, and Al₂O₃'s and HfO₂'s on silicon 0.9 to 2.3 eV too high. Nine of the alloy channels weren't compared, SiGe among them. The channel's gap, which the barrier for electrons subtracts, is unchecked, as are the density, the permittivity and the bonds.", "properties": {}}, "caveats": ["The potential feels no long-range field, and it sets where the ions near the interface end up, and so the interface's dipole. Melting eight pairs again in r²SCAN moved their mean barriers by up to 0.7 eV, and the standard errors leave that out.", "A stack has a gap if r²SCAN gives it over 0.3 eV at its one k-point. The others are averaged in, and the mean is unsound if they are the majority.", "By our own rule, a cell is partly crystallised if its cations' strongest Bragg peak is over half a perfect crystal's. Glassy ones have 0.15 to 0.4 of it, and some lie between.", "The hybrid's gaps of these glasses can miss those of real films by about 2 eV either way. Silica's is 9.9 eV against a measured 8.9 (Afanas'ev and Stesmans, 2000)."], "this_stack": {"electron_barrier_ev": 2.552, "hole_barrier_ev": 2.908, "r2scan_gap_at_one_k_point_ev": 0.656}, "mean_of_all_stacks": {"electron_barrier_ev": 2.466, "hole_barrier_ev": 2.996, "percent_with_a_gap": 80.0}, "partly_crystallised": false, "strongest_bragg_peak_of_the_cations": 0.254, "mean_atom_of_the_channel_faces": {"bonds_to_insulator_anions": 2.0, "bonds_to_insulator_cations": 0.0, "bonds_along_the_face": 0.0, "share_with_under_four_bonds": 0.0}, "largest_force_left_ev_angstrom": 0.069, "quench_ps": 14.1, "structure_from_learned_potential": {"lattice_angstrom": [[11.361, 0.0, 0.0], [0.0, 11.361, 0.0], [0.0, 0.0, 30.835]], "sites_fractional": [["Ge", 0.0235, 0.01, 0.4623], ["Ge", 0.2329, 0.241, 0.4638], ["Ge", 0.0517, 0.5317, 0.4665], ["Ge", 0.2506, 0.7424, 0.45], ["Ge", 0.4736, 0.923, 0.4716], ["Ge", 0.7565, 0.3073, 0.4713], ["Ge", 0.5161, 0.5418, 0.4547], ["Ge", 0.7409, 0.7377, 0.463], ["Ge", 0.127, 0.377, 0.4148], ["Ge", 0.386, 0.1137, 0.4271], ["Ge", 0.1245, 0.8784, 0.4112], ["Ge", 0.3786, 0.6293, 0.4046], ["Ge", 0.6221, 0.3821, 0.4163], ["Ge", 0.874, 0.1455, 0.4241], ["Ge", 0.6289, 0.8747, 0.4157], ["Ge", 0.8843, 0.6189, 0.4204], ["Ge", 0.998, 0.251, 0.3703], ["Ge", 0.2577, 0.0068, 0.371], ["Ge", 0.9957, 0.7486, 0.3697], ["Ge", 0.2502, 0.4965, 0.3668], ["Ge", 0.4984, 0.2457, 0.3733], ["Ge", 0.7559, 0.0107, 0.373], ["Ge", 0.5077, 0.7576, 0.3656], ["Ge", 0.7546, 0.5008, 0.3706], ["Ge", 0.125, 0.125, 0.3224], ["Ge", 0.375, 0.375, 0.3224], ["Ge", 0.125, 0.625, 0.3224], ["Ge", 0.375, 0.875, 0.3224], ["Ge", 0.625, 0.125, 0.3224], ["Ge", 0.875, 0.375, 0.3224], ["Ge", 0.625, 0.625, 0.3224], ["Ge", 0.875, 0.875, 0.3224], ["Ge", 0.0, 0.0, 0.2763], ["Ge", 0.25, 0.25, 0.2763], ["Ge", 0.0, 0.5, 0.2763], ["Ge", 0.25, 0.75, 0.2763], ["Ge", 0.5, 0.0, 0.2763], ["Ge", 0.75, 0.25, 0.2763], ["Ge", 0.5, 0.5, 0.2763], ["Ge", 0.75, 0.75, 0.2763], ["Ge", 0.125, 0.375, 0.2303], ["Ge", 0.375, 0.125, 0.2303], ["Ge", 0.125, 0.875, 0.2303], ["Ge", 0.375, 0.625, 0.2303], ["Ge", 0.625, 0.375, 0.2303], ["Ge", 0.875, 0.125, 0.2303], ["Ge", 0.625, 0.875, 0.2303], ["Ge", 0.875, 0.625, 0.2303], ["Ge", 0.0, 0.25, 0.1842], ["Ge", 0.25, 0.0, 0.1842], ["Ge", 0.0, 0.75, 0.1842], ["Ge", 0.25, 0.5, 0.1842], ["Ge", 0.5, 0.25, 0.1842], ["Ge", 0.75, 0.0, 0.1842], ["Ge", 0.5, 0.75, 0.1842], ["Ge", 0.75, 0.5, 0.1842], ["Ge", 0.125, 0.125, 0.1382], ["Ge", 0.375, 0.375, 0.1382], ["Ge", 0.125, 0.625, 0.1382], ["Ge", 0.375, 0.875, 0.1382], ["Ge", 0.625, 0.125, 0.1382], ["Ge", 0.875, 0.375, 0.1382], ["Ge", 0.625, 0.625, 0.1382], ["Ge", 0.875, 0.875, 0.1382], ["Ge", 0.0033, 0.9992, 0.0927], ["Ge", 0.2546, 0.2514, 0.089], ["Ge", 0.9963, 0.4999, 0.0925], ["Ge", 0.2533, 0.7503, 0.0908], ["Ge", 0.4975, 0.0039, 0.0891], ["Ge", 0.7514, 0.2524, 0.0906], ["Ge", 0.4927, 0.501, 0.0912], ["Ge", 0.748, 0.755, 0.0932], ["Ge", 0.1268, 0.3839, 0.0461], ["Ge", 0.3804, 0.1303, 0.0381], ["Ge", 0.135, 0.8843, 0.0464], ["Ge", 0.3662, 0.6201, 0.0422], ["Ge", 0.6245, 0.3845, 0.0465], ["Ge", 0.8837, 0.1242, 0.0469], ["Ge", 0.6281, 0.8775, 0.0454], ["Ge", 0.8687, 0.628, 0.0495], ["Ge", 0.0257, 0.2361, 0.003], ["Ge", 0.2384, 0.0163, 0.9917], ["Ge", 0.0037, 0.7509, 0.0098], ["Ge", 0.1996, 0.5365, 0.9946], ["Ge", 0.5327, 0.2466, 0.9955], ["Ge", 0.7477, 0.0162, 0.9996], ["Ge", 0.5136, 0.7351, 0.0038], ["Ge", 0.7242, 0.5324, 0.0018], ["O", 0.5809, 0.0459, 0.7502], ["O", 0.789, 0.9348, 0.7579], ["O", 0.2285, 0.1922, 0.5785], ["O", 0.7628, 0.6083, 0.8473], ["O", 0.4162, 0.5131, 0.7947], ["O", 0.7886, 0.4681, 0.9575], ["O", 0.9179, 0.8428, 0.9759], ["O", 0.1304, 0.2955, 0.8689], ["O", 0.9227, 0.4506, 0.7984], ["O", 0.4904, 0.2097, 0.6563], ["O", 0.3266, 0.1986, 0.896], ["Zr", 0.9108, 0.8493, 0.5641], ["Zr", 0.4271, 0.1738, 0.596], ["O", 0.1639, 0.08, 0.8361], ["O", 0.3771, 0.9753, 0.8539], ["Zr", 0.3652, 0.425, 0.5509], ["O", 0.912, 0.7184, 0.7833], ["Zr", 0.5439, 0.815, 0.7596], ["O", 0.4449, 0.8002, 0.6057], ["O", 0.37, 0.0243, 0.6384], ["O", 0.2531, 0.9885, 0.9354], ["O", 0.761, 0.0699, 0.837], ["O", 0.7275, 0.2174, 0.516], ["O", 0.9849, 0.0651, 0.8956], ["O", 0.288, 0.2629, 0.807], ["Zr", 0.1661, 0.1362, 0.9031], ["O", 0.1988, 0.4735, 0.9429], ["Al", 0.4405, 0.5365, 0.6379], ["O", 0.9491, 0.4376, 0.8833], ["O", 0.5697, 0.6312, 0.6498], ["O", 0.2202, 0.3578, 0.6791], ["O", 0.0174, 0.4752, 0.5186], ["Zr", 0.4535, 0.0599, 0.6954], ["Al", 0.6894, 0.7349, 0.8597], ["O", 0.0616, 0.8133, 0.7101], ["O", 0.4585, 0.8696, 0.7012], ["O", 0.6618, 0.8189, 0.8105], ["O", 0.8668, 0.6475, 0.6907], ["O", 0.2131, 0.8447, 0.6477], ["O", 0.1026, 0.1137, 0.6752], ["Zr", 0.1345, 0.4713, 0.8833], ["Al", 0.1047, 0.2564, 0.6986], ["O", 0.9298, 0.8096, 0.6321], ["O", 0.8784, 0.3571, 0.5716], ["O", 0.2948, 0.5863, 0.6507], ["O", 0.7534, 0.2009, 0.7383], ["O", 0.7484, 0.5347, 0.7571], ["O", 0.6641, 0.8213, 0.5912], ["O", 0.0145, 0.9376, 0.5135], ["Zr", 0.4157, 0.3578, 0.8303], ["O", 0.1321, 0.219, 0.7555], ["Zr", 0.6953, 0.588, 0.6968], ["Al", 0.9382, 0.6517, 0.6343], ["O", 0.3594, 0.8168, 0.4828], ["O", 0.5337, 0.0256, 0.9128], ["O", 0.8083, 0.7793, 0.5114], ["Al", 0.8378, 0.5843, 0.8001], ["O", 0.2059, 0.461, 0.5812], ["O", 0.5484, 0.2772, 0.9396], ["Al", 0.3248, 0.8944, 0.6113], ["O", 0.5576, 0.8849, 0.5192], ["Zr", 0.1978, 0.6999, 0.6872], ["Zr", 0.0825, 0.3409, 0.5598], ["Zr", 0.8846, 0.8049, 0.7215], ["O", 0.3176, 0.0274, 0.7643], ["O", 0.4186, 0.7745, 0.7969], ["Zr", 0.6357, 0.1853, 0.7944], ["Zr", 0.8431, 0.5276, 0.5513], ["Al", 0.4345, 0.1015, 0.8794], ["O", 0.4277, 0.8175, 0.9681], ["O", 0.3001, 0.4764, 0.8591], ["O", 0.6027, 0.6606, 0.4806], ["O", 0.5707, 0.7559, 0.8928], ["O", 0.0314, 0.9768, 0.5947], ["Al", 0.1763, 0.4707, 0.6388], ["Zr", 0.8295, 0.1724, 0.5664], ["Zr", 0.914, 0.9056, 0.9152], ["Zr", 0.5756, 0.8223, 0.6519], ["O", 0.4005, 0.3846, 0.6204], ["O", 0.364, 0.2122, 0.7163], ["Al", 0.1228, 0.2274, 0.815], ["O", 0.0507, 0.3663, 0.6252], ["O", 0.9769, 0.2945, 0.9548], ["Zr", 0.4328, 0.8453, 0.9034], ["Al", 0.8745, 0.3471, 0.8421], ["O", 0.7918, 0.9943, 0.5596], ["Al", 0.7845, 0.9186, 0.8163], ["O", 0.121, 0.6129, 0.8382], ["O", 0.7981, 0.8443, 0.8725], ["O", 0.1598, 0.6421, 0.4801], ["O", 0.6974, 0.7864, 0.7014], ["O", 0.8104, 0.1996, 0.6301], ["O", 0.8946, 0.9733, 0.6888], ["Al", 0.2815, 0.1746, 0.7597], ["Zr", 0.5541, 0.6977, 0.5553], ["O", 0.6191, 0.0016, 0.6652], ["Zr", 0.6629, 0.1544, 0.9139], ["O", 0.2852, 0.6375, 0.7396], ["O", 0.619, 0.6349, 0.9809], ["O", 0.8418, 0.5299, 0.6213], ["O", 0.1943, 0.8294, 0.8098], ["Al", 0.64, 0.9556, 0.5611], ["O", 0.9983, 0.18, 0.5473], ["O", 0.0769, 0.594, 0.6552], ["O", 0.9622, 0.3269, 0.7041], ["O", 0.5415, 0.198, 0.8551], ["O", 0.7771, 0.0205, 0.9423], ["O", 0.6534, 0.1426, 0.9876], ["Zr", 0.0392, 0.7789, 0.83], ["Al", 0.4222, 0.5566, 0.7399], ["Zr", 0.8754, 0.3609, 0.6432], ["O", 0.2712, 0.9433, 0.562], ["O", 0.945, 0.6705, 0.5711], ["O", 0.0386, 0.8034, 0.8923], ["O", 0.3274, 0.7232, 0.879], ["O", 0.6814, 0.5875, 0.5579], ["O", 0.5488, 0.6475, 0.7373], ["O", 0.9627, 0.222, 0.821], ["Al", 0.8716, 0.3745, 0.9271], ["O", 0.2231, 0.3353, 0.5096], ["Al", 0.2671, 0.9671, 0.8134], ["O", 0.4466, 0.5744, 0.5797], ["Zr", 0.1454, 0.0551, 0.552], ["O", 0.7934, 0.2743, 0.8926], ["O", 0.9461, 0.9425, 0.8204], ["Al", 0.9227, 0.0854, 0.8425], ["Zr", 0.8267, 0.3681, 0.7475], ["Zr", 0.7432, 0.0465, 0.7085], ["O", 0.7977, 0.447, 0.4905], ["O", 0.451, 0.462, 0.6957], ["Zr", 0.0564, 0.9535, 0.6594], ["O", 0.4259, 0.5078, 0.4977], ["O", 0.7474, 0.4135, 0.6886], ["O", 0.1334, 0.1381, 0.9767], ["O", 0.4505, 0.2787, 0.5448], ["Al", 0.3848, 0.3273, 0.6767], ["O", 0.1468, 0.1084, 0.4822], ["O", 0.0975, 0.651, 0.9815], ["O", 0.5572, 0.0739, 0.5769], ["O", 0.5156, 0.301, 0.7808], ["Zr", 0.3021, 0.6515, 0.8229], ["O", 0.7483, 0.3184, 0.8082]]}, "structure_after_r2scan": {"lattice_angstrom": [[11.361, 0.0, 0.0], [0.0, 11.361, 0.0], [0.0, 0.0, 30.835]], "sites_fractional": [["Ge", 0.0213, 0.0058, 0.4584], ["Ge", 0.2295, 0.2356, 0.4612], ["Ge", 0.0471, 0.5246, 0.4645], ["Ge", 0.2429, 0.7393, 0.4486], ["Ge", 0.4693, 0.9145, 0.4702], ["Ge", 0.7499, 0.2932, 0.4682], ["Ge", 0.5107, 0.5267, 0.4542], ["Ge", 0.7298, 0.7264, 0.4613], ["Ge", 0.1258, 0.3733, 0.4134], ["Ge", 0.3841, 0.1106, 0.427], ["Ge", 0.1209, 0.8749, 0.4084], ["Ge", 0.3752, 0.6235, 0.4063], ["Ge", 0.6197, 0.3756, 0.4141], ["Ge", 0.8726, 0.1417, 0.4231], ["Ge", 0.6238, 0.8672, 0.4148], ["Ge", 0.8793, 0.6135, 0.4206], ["Ge", 0.9962, 0.2487, 0.369], ["Ge", 0.2567, 0.0049, 0.37], ["Ge", 0.9909, 0.7434, 0.3686], ["Ge", 0.2483, 0.4945, 0.3659], ["Ge", 0.4948, 0.2424, 0.3714], ["Ge", 0.7518, 0.0071, 0.3724], ["Ge", 0.5021, 0.7516, 0.3653], ["Ge", 0.7528, 0.4977, 0.3696], ["Ge", 0.125, 0.125, 0.3224], ["Ge", 0.375, 0.375, 0.3224], ["Ge", 0.125, 0.625, 0.3224], ["Ge", 0.375, 0.875, 0.3224], ["Ge", 0.625, 0.125, 0.3224], ["Ge", 0.875, 0.375, 0.3224], ["Ge", 0.625, 0.625, 0.3224], ["Ge", 0.875, 0.875, 0.3224], ["Ge", 0.0, 0.0, 0.2763], ["Ge", 0.25, 0.25, 0.2763], ["Ge", 0.0, 0.5, 0.2763], ["Ge", 0.25, 0.75, 0.2763], ["Ge", 0.5, 0.0, 0.2763], ["Ge", 0.75, 0.25, 0.2763], ["Ge", 0.5, 0.5, 0.2763], ["Ge", 0.75, 0.75, 0.2763], ["Ge", 0.125, 0.375, 0.2303], ["Ge", 0.375, 0.125, 0.2303], ["Ge", 0.125, 0.875, 0.2303], ["Ge", 0.375, 0.625, 0.2303], ["Ge", 0.625, 0.375, 0.2303], ["Ge", 0.875, 0.125, 0.2303], ["Ge", 0.625, 0.875, 0.2303], ["Ge", 0.875, 0.625, 0.2303], ["Ge", 0.0, 0.25, 0.1842], ["Ge", 0.25, 0.0, 0.1842], ["Ge", 0.0, 0.75, 0.1842], ["Ge", 0.25, 0.5, 0.1842], ["Ge", 0.5, 0.25, 0.1842], ["Ge", 0.75, 0.0, 0.1842], ["Ge", 0.5, 0.75, 0.1842], ["Ge", 0.75, 0.5, 0.1842], ["Ge", 0.125, 0.125, 0.1382], ["Ge", 0.375, 0.375, 0.1382], ["Ge", 0.125, 0.625, 0.1382], ["Ge", 0.375, 0.875, 0.1382], ["Ge", 0.625, 0.125, 0.1382], ["Ge", 0.875, 0.375, 0.1382], ["Ge", 0.625, 0.625, 0.1382], ["Ge", 0.875, 0.875, 0.1382], ["Ge", 0.0036, 0.9987, 0.0929], ["Ge", 0.2535, 0.252, 0.0897], ["Ge", 0.995, 0.5001, 0.0928], ["Ge", 0.2524, 0.7512, 0.0907], ["Ge", 0.4978, 0.0034, 0.0895], ["Ge", 0.7512, 0.2512, 0.0908], ["Ge", 0.492, 0.5003, 0.0914], ["Ge", 0.7477, 0.7543, 0.0931], ["Ge", 0.1226, 0.3805, 0.0466], ["Ge", 0.3776, 0.1298, 0.0385], ["Ge", 0.1329, 0.8842, 0.0451], ["Ge", 0.3632, 0.6181, 0.0422], ["Ge", 0.6248, 0.3839, 0.0462], ["Ge", 0.8823, 0.1213, 0.0466], ["Ge", 0.6254, 0.8754, 0.045], ["Ge", 0.8668, 0.6257, 0.0484], ["Ge", 0.0194, 0.2365, 0.0028], ["Ge", 0.2318, 0.0237, 0.9914], ["Ge", 0.0027, 0.7487, 0.0096], ["Ge", 0.1942, 0.531, 0.995], ["Ge", 0.5309, 0.2437, 0.997], ["Ge", 0.7448, 0.0138, 0.0002], ["Ge", 0.509, 0.7338, 0.0044], ["Ge", 0.7204, 0.5318, 0.0002], ["O", 0.577, 0.0443, 0.7493], ["O", 0.7848, 0.9271, 0.7565], ["O", 0.193, 0.1928, 0.5769], ["O", 0.7578, 0.597, 0.8453], ["O", 0.3981, 0.4974, 0.7942], ["O", 0.7734, 0.4714, 0.9532], ["O", 0.9162, 0.8361, 0.9743], ["O", 0.12, 0.2862, 0.8682], ["O", 0.919, 0.4403, 0.7965], ["O", 0.4684, 0.1915, 0.6505], ["O", 0.3253, 0.1966, 0.8865], ["Zr", 0.912, 0.8349, 0.5585], ["Zr", 0.4147, 0.1293, 0.5918], ["O", 0.1573, 0.0731, 0.8333], ["O", 0.3704, 0.9655, 0.8527], ["Zr", 0.3562, 0.4047, 0.5511], ["O", 0.9083, 0.7087, 0.7823], ["Zr", 0.5376, 0.7928, 0.7585], ["O", 0.4317, 0.7895, 0.6055], ["O", 0.3601, 0.0006, 0.6437], ["O", 0.254, 0.9959, 0.9353], ["O", 0.7562, 0.0603, 0.8354], ["O", 0.7136, 0.2023, 0.5122], ["O", 0.9817, 0.0588, 0.8942], ["O", 0.2684, 0.2649, 0.8033], ["Zr", 0.163, 0.129, 0.8993], ["O", 0.1865, 0.4635, 0.9439], ["Al", 0.4271, 0.5302, 0.6357], ["O", 0.9396, 0.4293, 0.882], ["O", 0.5559, 0.6224, 0.6484], ["O", 0.2086, 0.3414, 0.6743], ["O", 0.0068, 0.4625, 0.5149], ["Zr", 0.4454, 0.0509, 0.6975], ["Al", 0.6856, 0.7243, 0.858], ["O", 0.0473, 0.8011, 0.7065], ["O", 0.4511, 0.8575, 0.7041], ["O", 0.6583, 0.808, 0.8088], ["O", 0.8503, 0.6443, 0.6847], ["O", 0.1964, 0.8284, 0.6428], ["O", 0.0859, 0.099, 0.6716], ["Zr", 0.1249, 0.4634, 0.8837], ["Al", 0.0935, 0.2416, 0.6949], ["O", 0.9269, 0.7978, 0.6248], ["O", 0.8644, 0.3412, 0.5685], ["O", 0.2803, 0.5753, 0.6481], ["O", 0.749, 0.1934, 0.7374], ["O", 0.7491, 0.5296, 0.7543], ["O", 0.652, 0.8067, 0.5914], ["O", 0.0153, 0.9255, 0.5084], ["Zr", 0.3995, 0.3425, 0.8327], ["O", 0.1211, 0.2052, 0.7519], ["Zr", 0.682, 0.5758, 0.695], ["Al", 0.9267, 0.64, 0.6301], ["O", 0.3468, 0.8192, 0.4823], ["O", 0.5272, 0.0154, 0.9132], ["O", 0.7961, 0.7705, 0.5097], ["Al", 0.8352, 0.5744, 0.7987], ["O", 0.1948, 0.448, 0.5785], ["O", 0.5381, 0.2679, 0.9405], ["Al", 0.313, 0.884, 0.6111], ["O", 0.5515, 0.8721, 0.5177], ["Zr", 0.1845, 0.6866, 0.6851], ["Zr", 0.0706, 0.3268, 0.5575], ["Zr", 0.8719, 0.7922, 0.7207], ["O", 0.3142, 0.0253, 0.7633], ["O", 0.4136, 0.7563, 0.7979], ["Zr", 0.6306, 0.1779, 0.7943], ["Zr", 0.833, 0.5127, 0.5478], ["Al", 0.4319, 0.0897, 0.8781], ["O", 0.4243, 0.8106, 0.9665], ["O", 0.2912, 0.467, 0.8613], ["O", 0.5922, 0.65, 0.4796], ["O", 0.5661, 0.7445, 0.8907], ["O", 0.0351, 0.9601, 0.5897], ["Al", 0.1632, 0.4587, 0.6357], ["Zr", 0.8151, 0.1593, 0.5629], ["Zr", 0.9084, 0.8988, 0.9142], ["Zr", 0.5612, 0.8144, 0.6515], ["O", 0.3941, 0.3823, 0.6181], ["O", 0.3596, 0.2075, 0.7151], ["Al", 0.112, 0.2204, 0.812], ["O", 0.0361, 0.3582, 0.622], ["O", 0.9571, 0.2979, 0.9577], ["Zr", 0.4287, 0.8335, 0.9021], ["Al", 0.8665, 0.3392, 0.8405], ["O", 0.791, 0.977, 0.5574], ["Al", 0.7787, 0.9097, 0.8148], ["O", 0.1124, 0.6043, 0.8387], ["O", 0.7933, 0.8338, 0.8714], ["O", 0.1515, 0.6384, 0.4785], ["O", 0.68, 0.7722, 0.7032], ["O", 0.8006, 0.1856, 0.6275], ["O", 0.8776, 0.9522, 0.6843], ["Al", 0.2733, 0.1721, 0.7575], ["Zr", 0.5462, 0.6839, 0.5545], ["O", 0.6086, 0.9905, 0.6659], ["Zr", 0.6546, 0.1469, 0.9148], ["O", 0.2737, 0.6249, 0.7371], ["O", 0.6153, 0.6359, 0.9813], ["O", 0.833, 0.5164, 0.6176], ["O", 0.1885, 0.8233, 0.8081], ["Al", 0.6405, 0.9359, 0.5591], ["O", 0.9824, 0.1642, 0.5416], ["O", 0.0635, 0.5816, 0.6529], ["O", 0.9534, 0.316, 0.7008], ["O", 0.5437, 0.1839, 0.8563], ["O", 0.7716, 0.0133, 0.9426], ["O", 0.6513, 0.1399, 0.9882], ["Zr", 0.0349, 0.7717, 0.8291], ["Al", 0.407, 0.5383, 0.739], ["Zr", 0.8628, 0.3482, 0.6402], ["O", 0.2923, 0.9758, 0.5652], ["O", 0.9358, 0.6546, 0.5662], ["O", 0.0359, 0.801, 0.8912], ["O", 0.3193, 0.7131, 0.8793], ["O", 0.6716, 0.5727, 0.5562], ["O", 0.5373, 0.6254, 0.7373], ["O", 0.954, 0.213, 0.8194], ["Al", 0.8576, 0.3715, 0.9257], ["O", 0.215, 0.3273, 0.5071], ["Al", 0.2618, 0.9604, 0.8114], ["O", 0.4328, 0.5668, 0.5766], ["Zr", 0.1358, 0.0504, 0.5483], ["O", 0.7831, 0.2673, 0.8917], ["O", 0.9404, 0.9337, 0.8197], ["Al", 0.9162, 0.0766, 0.8414], ["Zr", 0.822, 0.3592, 0.7452], ["Zr", 0.7357, 0.0389, 0.7074], ["O", 0.7863, 0.4339, 0.4878], ["O", 0.437, 0.4488, 0.6937], ["Zr", 0.0412, 0.9375, 0.6556], ["O", 0.428, 0.4755, 0.4968], ["O", 0.7383, 0.4034, 0.6868], ["O", 0.1275, 0.1431, 0.9744], ["O", 0.4239, 0.2464, 0.5451], ["Al", 0.3742, 0.3142, 0.6717], ["O", 0.1448, 0.101, 0.4789], ["O", 0.0954, 0.6473, 0.9816], ["O", 0.5627, 0.0553, 0.5769], ["O", 0.5016, 0.2861, 0.7838], ["Zr", 0.2953, 0.6389, 0.8231], ["O", 0.7415, 0.3134, 0.8062]]}, "definitions": "The barrier for holes is the channel's valence edge less the insulator's, and that for electrons is the insulator's conduction edge less the channel's. By our own rule, the glass's valence edge passes over one filled level for every 20 anions, which in oxides usually puts it 0.2 to 0.7 eV under the highest, and with nitrogen can put it further. Its conduction edge passes over up to as many empty levels that are spread over fewer than ten atoms.", "run_times": ["r²SCAN and HSE06 on the channel's crystal in our DFT code (8 atoms): 44 s on 16 vCPUs (Intel Xeon).", "melt, quench and vibrations of the glass with PET-MAD, 6 runs (112 atoms): 2,454 to 3,212 s each on 4 vCPUs (AMD EPYC).", "r²SCAN relaxation of the glass in our DFT code, 6 runs (112 atoms): 98 to 473 s each on 16 vCPUs (AMD EPYC, Intel Xeon).", "levels of the glass in our DFT code, once with HSE06 and twice with dielectric-dependent PBE0, 6 runs (112 atoms): 279 to 484 s each on 16 vCPUs (AMD EPYC, Intel Xeon).", "melt and quench of the insulator on the channel with PET-MAD, 10 runs (230 atoms): 677 to 2,663 s each on 16 vCPUs (AMD EPYC, Intel Xeon).", "r²SCAN relaxation of the stack in our DFT code, 10 runs (230 atoms): 258 to 443 s each on 16 vCPUs (AMD EPYC, Intel Xeon)."]}